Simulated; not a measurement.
{"formula": "SrPb3I2Br6", "space_group": "C2/m", "property": "Bader charges", "method": {"name": "r²SCAN+rVV10, with Bader's analysis of the density", "program": "our DFT code", "known_error": "In our tests on over 100 crystals, our DFT code's and VASP's mean charges of an element differed by 0.01 e in the median, and by about 0.3 e at most, in perchlorates, where our DFT code's match a calculation with all the electrons."}, "notes": ["A Bader charge is not an oxidation state: in a salt it's usually smaller, and in an alloy it also counts how the atoms share the space.", "Our own script averages the atoms' charges, and gives any maximum of the density on a bond between two like atoms of a non-metal or metalloid to those atoms.", "The values leave out spin–orbit coupling.", "The remaining notes are on the crystal's structure and ground state.", "Without spin–orbit coupling, the gap in r²SCAN+rVV10 of a halide of Tl or Pb is typically about 10% too narrow.", "With spin–orbit coupling a gap in r²SCAN+rVV10 is usually too narrow, so it needn't be nearer the real one than the gap without."], "structure": {"cell": {"a": 15.73, "b": 8.742, "c": 6.747, "beta": 94.06}, "sites": [["Sr", "2a", 0, 0, 0], ["Pb", "2d", 0, 0.5, 0.5], ["Pb", "4e", 0.25, 0.25, 0], ["I", "4i", 0.326, 0, 0.7157], ["Br", "4i", 0.1707, 0, 0.2373], ["Br", "8j", 0.0819, 0.2429, 0.7487]], "relaxed_in": "r²SCAN+rVV10", "starting_structure": "a calculated one from the Alexandria database"}, "values": {"mean_charges_e": {"Sr": 1.59, "Pb": 1.15, "I": -0.5, "Br": -0.67}, "mean_basin_volumes_Å3": {"Sr": 19.8, "Pb": 25.9, "I": 51.0, "Br": 42.7}}, "ground_state": {"method": "r²SCAN+rVV10", "program": "our DFT code", "energy_above_hull_meV_per_atom": 57, "magnetic_order": "none"}, "run_times": {"this_property": ["Our DFT code, r²SCAN+rVV10 single point with Bader charges (12 atoms, 90 k-points): 10 s on 16 vCPUs (AMD EPYC)."]}}